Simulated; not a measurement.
{"formula": "Ti2Nb4Zn3C3", "space_group": "C2/c", "property": "electric field gradients and quadrupole couplings", "method": {"name": "r²SCAN", "program": "dft", "known_error": "In our tests on 74 crystals, 83 quadrupole couplings of various elements lay typically 10% from the measured ones, and within 25% four times in five, though small ones can be far off."}, "notes": ["The gradients are for atoms at rest. Vzz is the tensor's principal value of largest size. A coupling is the size of eQVzz/h, for the isotope's tabulated quadrupole moment Q (Stone, IAEA, INDC(NDS)-0833, 2021). A site's number counts its element's sites in the structure's order."], "values": {"sites": {"Ti": {"Vzz_1e21_V_per_m2": 1.5, "asymmetry": 0.41, "isotope": "49Ti", "quadrupole_coupling_size_MHz": 8.95, "highest_NQR_line_MHz": 1.88}, "Nb1": {"Vzz_1e21_V_per_m2": 5.3, "asymmetry": 0.13, "Vzz_axis": "at 56° to its shortest bond (to C)", "isotope": "93Nb", "quadrupole_coupling_size_MHz": 41.0, "highest_NQR_line_MHz": 6.82}, "Nb2": {"Vzz_1e21_V_per_m2": 5.42, "asymmetry": 0.15, "Vzz_axis": "at 57° to its shortest bond (to C)", "isotope": "93Nb", "quadrupole_coupling_size_MHz": 41.9, "highest_NQR_line_MHz": 6.97}, "Zn1": {"Vzz_1e21_V_per_m2": -8.74, "asymmetry": 0.14, "isotope": "67Zn", "quadrupole_coupling_size_MHz": 25.8, "highest_NQR_line_MHz": 7.7}, "Zn2": {"Vzz_1e21_V_per_m2": -8.71, "asymmetry": 0.16, "isotope": "67Zn", "quadrupole_coupling_size_MHz": 25.7, "highest_NQR_line_MHz": 7.67}, "C1": {"Vzz_1e21_V_per_m2": 0.12, "asymmetry": 0.46}, "C2": {"Vzz_1e21_V_per_m2": 0.12, "asymmetry": 0.11}}}, "structure": {"cell": {"a": 9.338, "b": 5.393, "c": 13.872, "beta": 102.91}, "sites": [["Ti", "8f", 0.0553, 0.0833, 0.9161], ["Nb", "8f", 0.1128, 0.4162, 0.0895], ["Nb", "8f", 0.2206, 0.4171, 0.4106], ["Zn", "4e", 0, 0.6056, 0.25], ["Zn", "8f", 0.1555, 0.0722, 0.2504], ["C", "4c", 0.25, 0.25, 0], ["C", "8f", 0.083, 0.2486, 0.5]], "relaxed_in": "r²SCAN", "starting_structure": "a calculated one from the Open Quantum Materials Database"}, "ground_state": {"method": "r²SCAN", "program": "dft", "energy_above_hull_meV_per_atom": 91, "magnetic_order": "none"}, "notes_on_the_results": {"notes": ["By Löwdin's projections, Nb1's d orbitals hold 4.28 electrons, and dxy + dx²−y² − (dxz + dyz)/2 − dz² is −0.01, with z along the axis of Vzz; Nb2's d orbitals hold 4.28 electrons, and dxy + dx²−y² − (dxz + dyz)/2 − dz² is 0.00, with z along the axis of Vzz. These counts move charge from anions to cations, so they compare only between sites with like neighbours, and to about 0.03 electron. A positive imbalance makes Vzz more positive, but uneven p orbitals, which aren't counted, often outweigh it.", "At Ti, Zn1, Zn2, C1 and C2, a coarser mesh of k-points may change the gradient by up to a quarter, or by 0.04 × 10²¹ V/m² where it is small."]}, "run_times": {"this_property": ["r²SCAN single point with electric field gradients, 2 runs (24 atoms): 30 s (300 k-points) and 90 s (576 k-points) on 16 vCPUs (Intel Xeon).", "r²SCAN single point (24 atoms, 300 k-points): 79 s on 16 vCPUs (Intel Xeon).", "Together these used 53 vCPU-minutes."]}}